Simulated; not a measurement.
{"formula": "CoPdSe4", "space_group": "P2_1/c", "property": "band gap", "method": {"name": "HSE06, without phonons or spin–orbit coupling", "program": "dft", "known_error": "In our tests HSE06 left no gap in two magnets that are measured to have one of about 1 eV or more."}, "notes": ["The calculation keeps the crystal's symmetry, so it could miss a gap that needs orbitals or charges to order, or atoms to pair.", "The remaining notes are on the crystal's structure and ground state.", "Without a U, r²SCAN can turn an insulating sulfide or selenide with moments into a metal, as r²SCAN did GaV₄S₈ in our tests, though most such metals had no gap in HSE06 either.", "r²SCAN can give a metal moments that are too large, or that the real one lacks, and can choose the wrong order."], "caution": "The crystal's structure or ground state is in some doubt; see the notes after the results.", "values": {"band_gap_eV": 0.0}, "structure": {"cell": {"a": 6.012, "b": 6.114, "c": 6.131, "beta": 89.84}, "sites": [["Co", "2a", 0, 0, 0], ["Pd", "2d", 0.5, 0, 0.5], ["Se", "4e", 0.106, 0.1191, 0.6178], ["Se", "4e", 0.3757, 0.6088, 0.6075]], "relaxed_in": "r²SCAN", "starting_structure": "a calculated one, made by putting other elements into a structure from the Materials Project or the Crystallography Open Database and relaxing it with the learned potential PET-OMat"}, "ground_state": {"method": "r²SCAN", "program": "dft", "energy_above_hull_meV_per_atom": 45, "band_gap_eV": 0.0, "magnetic_order": "ferromagnetic", "kind_of_order_is_decided_in_this_method": false}, "notes_on_the_results": {"notes": ["Neither spin has a gap at the Fermi level in HSE06.", "The remaining notes are on the crystal's structure and ground state.", "The magnetic order is undecided, since the lowest states are too close to rank with confidence."]}, "run_times": {"this_property": ["HSE06 single point with band energies, 2 runs (12 atoms, 90 k-points, bands at 11 k-points, spin-polarised): 3.0 to 3.2 min each on 16 vCPUs (Intel Xeon).", "PBEsol+U single point, 2 runs (12 atoms, 16 k-points, spin-polarised): 7 to 14 s each on 4 vCPUs (Intel Xeon 6975P-C).", "PBEsol+U search for the lowest filling of the orbitals (12 atoms, 16 k-points, spin-polarised, light settings): 96 s on 4 vCPUs (Intel Xeon Platinum 8488C).", "Together these used 1.8 vCPU-hours."]}}